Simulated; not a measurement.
{"formula": "LaYCr2C3", "space_group": "Cm", "property": "electric field gradients and quadrupole couplings", "method": {"name": "r²SCAN", "program": "dft", "known_error": "In our tests on 74 crystals, none a known magnet or with a U, 83 quadrupole couplings lay typically 10% from the measured ones, but small ones can be far off, and in four salts with nearly degenerate d orbitals Fe's Mössbauer splittings were mostly 1.6 to 3 times too large."}, "notes": ["The gradients are for atoms at rest. Vzz is the tensor's principal value of largest size. A coupling is the size of eQVzz/h, for the isotope's tabulated quadrupole moment Q (Stone, IAEA, INDC(NDS)-0833, 2021). A site's number counts its element's sites in the structure's order.", "The gradients are those of the magnetic state, whose order, uneven filling of the orbitals or slight distortion can give a site a gradient or an asymmetry that the structure's symmetry forbids. Where it makes a site's atoms differ, the largest is given. An NQR line leaves out the hyperfine field of that order, which would split it.", "The remaining notes are on the crystal's structure and ground state.", "r²SCAN puts the magnetic metals Cr, Fe and Co too low in energy beside many of their compounds, so one that has been made can seem unstable, most of all where that element is among its competing phases.", "r²SCAN can give a metal moments that are too large, or that the real one lacks, and can choose the wrong order."], "structure": {"cell": {"a": 10.449, "b": 3.482, "c": 5.735, "beta": 104.68}, "sites": [["La", "2a", 0, 0, 0], ["Y", "2a", 0.2042, 0, 0.6394], ["Cr", "2a", 0.443, 0, 0.4301], ["Cr", "2a", 0.7591, 0, 0.2276], ["C", "2a", 0.3035, 0, 0.1081], ["C", "2a", 0.6038, 0, 0.338], ["C", "2a", 0.8899, 0, 0.5397]], "relaxed_in": "r²SCAN", "starting_structure": "a calculated one from the Open Quantum Materials Database"}, "values": {"sites": {"La": {"Vzz_1e21_V_per_m2": -18.4, "asymmetry": 0.07, "Vzz_axis": "at 13° to its shortest bond (to C)", "isotope": "139La", "quadrupole_coupling_size_MHz": 91.8, "highest_NQR_line_MHz": 19.7}, "Y": {"Vzz_1e21_V_per_m2": 7.41, "asymmetry": 0.65}, "Cr1": {"Vzz_1e21_V_per_m2": 1.88, "asymmetry": 0.03, "isotope": "53Cr", "quadrupole_coupling_size_MHz": 6.82, "highest_NQR_line_MHz": 3.41}, "Cr2": {"Vzz_1e21_V_per_m2": 2.62, "asymmetry": 0.15, "isotope": "53Cr", "quadrupole_coupling_size_MHz": 9.51, "highest_NQR_line_MHz": 4.77}, "C1": {"Vzz_1e21_V_per_m2": -1.38, "asymmetry": 0.3}, "C2": {"Vzz_1e21_V_per_m2": -1.72, "asymmetry": 0.79}, "C3": {"Vzz_1e21_V_per_m2": 1.42, "asymmetry": 0.58}}}, "ground_state": {"method": "r²SCAN", "program": "dft", "energy_above_hull_meV_per_atom": 43, "magnetic_order": "antiferromagnetic"}, "notes_on_the_results": {"notes": ["At Y, Cr1, Cr2, C1, C2 and C3, a coarser mesh of k-points may change the gradient by up to a quarter, or by 0.04 × 10²¹ V/m² where it is small."]}, "run_times": {"this_property": ["r²SCAN single point with electric field gradients, 2 runs (14 atoms, spin-polarised): 2.4 min (432 k-points) and 4.1 min (900 k-points) on 16 vCPUs (AMD EPYC)."]}}